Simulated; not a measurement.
{"formula": "Tl2TcF7", "space_group": "C2/c", "property": "orbital make-up of the electronic states", "method": {"name": "r²SCAN, with Löwdin's projections of the states", "program": "our DFT code", "known_error": "In our tests on 61 crystals, our DFT code and VASP agreed within 0.05 eV on a centre and 1 point on a share nine times in ten, but another choice of orbitals often changes a share by 10 to 60% of itself, and typically moves a centre by 0.1 eV, or by 0.3 for an early metal's d and 0.7 for a metal's p."}, "notes": ["Our DFT code projects the states on free atoms' orbitals, made orthogonal by Löwdin's method, and our own script averages over energy, so counts and shares are approximate.", "A shell's centre is the mean energy of the middle 80% of its filled states, over all its element's atoms, and its marks are the means around their 10% and 90% points. Its count includes its share of the bonds, so a formally empty shell has one too.", "What a shell has below the lowest energy that is counted, as in the 2s bands of N, O and F, is left out, so its count can be short.", "Energies are from the valence-band top, and states are counted down to −12 eV, or −17 for Tl 6s. A shell may have gaps between its marks, so its centre is a mean and needn't be a level. Weight in a distant band can pull a mark far out, and the centre too.", "The shares of the highest filled and the lowest empty state are means over any states that are degenerate with them. Those within 0.3 eV can differ, since a flatter band nearby can outweigh that state.", "The rest of the states lies in shells that aren't named, such as most elements' outer s, or in no orbital, as between the atoms. Most metals' empty p shells aren't projected on, so their neighbours' counts and shares take in part of that weight.", "These states are calculated without spin–orbit coupling, which would split Tl 6p.", "The remaining notes are on the crystal's structure and ground state.", "r²SCAN can choose the wrong magnetic order, or give one to a crystal that really has none."], "caution": "The crystal's structure or ground state is in some doubt; see the notes after the results.", "structure": {"cell": {"a": 14.287, "b": 6.314, "c": 10.054, "beta": 134.25}, "sites": [["Tl", "8f", 0.161, 0.1911, 0.2432], ["Tc", "4e", 0, 0.711, 0.25], ["F", "4e", 0, 0.4032, 0.25], ["F", "8f", 0.0821, 0.0376, 0.9088], ["F", "8f", 0.0889, 0.2945, 0.6688], ["F", "8f", 0.1604, 0.3802, 0.9907]], "relaxed_in": "r²SCAN", "starting_structure": "a calculated one from the Alexandria database"}, "values": {"filled_shells": {"Tl 6s": {"electrons_per_atom": 1.9, "centre_eV": -2.38, "lower_mark_eV": -5.3, "upper_mark_eV": -1.2}, "Tl 6p": {"electrons_per_atom": 0.4, "centre_eV": -3.93, "lower_mark_eV": -6.1, "upper_mark_eV": -1.5}, "Tc 4d": {"electrons_per_atom": 4.3, "centre_eV": -4.48, "lower_mark_eV": -6.4, "upper_mark_eV": -0.1}, "F 2p": {"electrons_per_atom": 5.5, "centre_eV": -3.82, "lower_mark_eV": -6.0, "upper_mark_eV": -2.1}}, "shares_within_0.3_eV_of_the_valence_band_top_percent": {"Tc 4d": 54, "F 2p": 38, "Tl 6s": 5, "Tl 6p": 2, "the rest": 1}, "shares_within_0.3_eV_of_the_conduction_band_bottom_percent": {"Tc 4d": 75, "F 2p": 21, "Tl 6p": 2, "the rest": 1}, "shares_of_the_highest_filled_state_percent": {"Tc 4d": 52, "F 2p": 40, "Tl 6s": 6, "Tl 6p": 1, "the rest": 1}, "shares_of_the_lowest_empty_state_percent": {"Tc 4d": 75, "F 2p": 20, "Tl 6p": 3, "the rest": 1}}, "ground_state": {"method": "r²SCAN", "program": "our DFT code", "energy_above_hull_meV_per_atom": 50, "magnetic_order": "antiferromagnetic", "kind_of_order_is_decided_in_this_method": false}, "notes_on_the_results": {"notes": ["The remaining notes are on the crystal's structure and ground state.", "The magnetic order is undecided, since the lowest states are too close to rank with confidence.", "The gap depends on the order: in r²SCAN and on the same k-points, another state, with a net moment of 2.0 μB per formula unit, has a gap that is 0.14 eV narrower.", "Without a U, the gap in r²SCAN of a compound with moments on an open d shell can be several times too narrow."]}, "run_times": {"this_property": ["Our DFT code, r²SCAN single point with density of states (40 atoms, 48 k-points, 384-point k-mesh for the density of states, spin-polarised): 7.0 min on 16 vCPUs (Intel Xeon)."]}}